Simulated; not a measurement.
{"formula": "Y4Te3", "space_group": "I-43d", "property": "optical response and colour of a metal", "method": {"name": "r²SCAN+rVV10", "program": "dft", "known_error": "In our tests on 21 metals, its reflectance near 633 nm missed the measured one by 4 percentage points in the median, but by 19 to 28 in copper, TiN and AuAl₂, and in an earlier test by 38 in VN."}, "notes": ["The spectrum is that of independent particles, without local fields or spin–orbit coupling. The free electrons' damping isn't calculated, but taken as 0.1 eV. The transitions between bands are smeared by 0.1 eV, and their lifetimes, which would smooth peaks and dips, are left out.", "A reflectance is a flat surface's at normal incidence, and the colour is that of its mirror reflection in daylight. They and ε are means over polarisations. The film is free-standing and has that mean ε, and the sunlight is AM1.5G. The sphere is far smaller than the wavelength, and a value for a range is a mean over photon energy."], "caution": "Some of these results are doubtful; see the notes after them.", "structure": {"cell": {"a": 9.092}, "sites": [["Y", "16c", 0.0723, 0.0723, 0.0723], ["Te", "12a", 0.375, 0, 0.25]], "relaxed_in": "r²SCAN+rVV10", "starting_structure": "a calculated one from the Alexandria database"}, "values": {"unscreened_plasma_energy_of_free_electrons_eV": null, "lowest_plasmon_eV": null, "interband_onset_eV": null, "reflectance_percent": {"450 nm": 41, "550 nm": 50, "633 nm": 54, "650 nm": 54}, "permittivity_at_633_nm": {"ε1": -4.2, "ε2": 12}, "interband_ε2": {"0.5 eV": 68, "0.75 eV": 87, "1 eV": 50, "1.25 eV": 30, "1.5 eV": 16, "2 eV": 12, "3 eV": 6.2, "5 eV": 7.6}, "plasmonic_quality_−ε1/ε2_at_633_nm": 0.34, "colour_CIELAB": {"L*": 75, "a*": 1, "b*": 7, "C*": 8}, "sunlight_absorbed_by_an_opaque_piece_percent": 43, "daylight_through_a_10_nm_film_percent": 39, "absorption_of_a_small_sphere_in_water_um2_per_um3": {"400 to 700 nm": 28, "700 to 1350 nm": 6.4}, "mean_interband_ε2_from_800_to_2500_nm": 52}, "ground_state": {"method": "r²SCAN+rVV10", "program": "dft", "energy_above_hull_meV_per_atom": 83, "magnetic_order": "none"}, "notes_on_the_results": {"notes": ["In this method it is a semimetal, whose few free carriers depend on how the Fermi level is smeared. Their plasma energy comes out about 1.0 eV, which is too rough to count as a value, and the plasmon gets none either.", "Up to 8 eV, the mean ε₂ of the transitions between bands has local peaks of 94 at 0.7 eV and 10 at 5.9 eV. It is already over 1 at 0.3 eV, the lowest energy that is looked at, so no onset is given.", "Between 0.5 and 5 eV, a small sphere of it in water absorbs with its most prominent peak at 3.08 eV, where its cross-section for each volume is 52 μm² per μm³ and ε is −1.1 + 5.2i. The sphere's plasmon needs ε₁ near −3.5 and a small ε₂."]}, "run_times": {"this_property": ["r²SCAN+rVV10 single point with independent-particle optics (14 atoms, 6×6×6 k-mesh, 236 bands, k·p interpolation between the k-points): 3.9 min on 4 vCPUs (Intel Xeon)."]}}